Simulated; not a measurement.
{"formula": "InVO4", "space_group": "Cmcm", "property": "relaxed structure and ground state", "method": {"name": "optB88-vdW", "program": "VASP 6.6.1", "in_general": "The crystal is relaxed with density functional theory in VASP, a plane-wave PAW code, using optB88-vdW, a nonlocal van der Waals functional, with spin. DFT starts from a learned potential's guess (PET-MAD or PET-OMat) where that lies near the starting structure, and from the starting structure too where the guess goes far. A few collinear magnetic orders are tried wherever a moment survives, and the relaxation keeps the starting symmetry unless such an order lowers it. All this is at 0 K, for perfectly ordered crystals, without zero-point energy, spin–orbit coupling or a Hubbard U. VASP gives the energies, forces and stresses, and our own optimiser moves the atoms and the cell, with the stress corrected for the finite cutoff."}, "structure": {"cell": {"a": 5.794, "b": 8.542, "c": 6.675}, "sites": [["In", "4a", 0, 0, 0], ["V", "4c", 0, 0.3619, 0.25], ["O", "8f", 0, 0.2503, 0.0441], ["O", "8g", 0.2435, 0.9778, 0.25]], "relaxed_in": "optB88-vdW", "starting_structure": "a measured one from the Crystallography Open Database", "before_relaxation": {"space_group": "Cmcm", "cell": {"a": 5.765, "b": 8.542, "c": 6.592}, "sites": [["In", "4a", 0, 0, 0], ["V", "4c", 0, 0.3626, 0.25], ["O", "8f", 0, 0.2503, 0.0434], ["O", "8g", 0.2407, 0.9787, 0.25]]}}, "values": {"volume_Å3_per_atom": 13.76, "density_g_per_cm3": 4.62, "formation_energy_eV_per_atom": -2.252, "band_gap_eV": 3.0, "least_direct_gap_eV": 3.0, "magnetic_order": "none"}, "measured": ["Measured at an unlisted temperature: a = 5.765 Å, b = 8.542 Å and c = 6.592 Å (Touboul and Tolédano, Acta Crystallographica B 36, 240, 1980; COD 2106117). The relaxed volume is 1.8% larger. In the measured cell, the relaxed fractional coordinates put every atom within 0.02 Å of its measured place."], "notes_on_the_results": {"notes": ["Relaxed InVO₄: space group Cmcm, 12 atoms in the primitive cell, 13.76 Å³ per atom, 4.62 g/cm³", "Neighbours: In has 6 O (2 at 2.16 and 4 at 2.19 Å) [InO₆ octahedron, angles 80 to 100°]. V has 4 O (2 at 1.67 and 2 at 1.79 Å) [VO₄ tetrahedron]. O1 has 1 V at 1.67 Å and 1 In at 2.16 Å (V–O–In 133°). O2 has 1 V at 1.79 Å and 2 In at 2.19 Å. The shortest In–In distance is 3.34 Å and In–V 3.51 Å.", "Formation energy: −2.252 eV per atom, from tetragonal In (space group I4/mmm), bcc V (space group Im-3m) and O₂ molecules.", "Magnetism: no moments survive from a start with parallel spins.", "Band gap (optB88-vdW): 3.00 eV, direct, at the zone-boundary point k = (0, 1, 0). Here k is in the reciprocal axes of the conventional cell."]}, "run_times": {"this_calculation": ["VASP, optB88-vdW single point, 2 runs (12 atoms): 94 s (32 k-points, spin-polarised, light settings) and 2.2 min (144 k-points) on 16 vCPUs.", "The learned potential PET-OMat, finite-difference Hessian to precondition DFT's relaxation (12 atoms): 11 s on 4 vCPUs (Intel Xeon).", "VASP, optB88-vdW relaxation (12 atoms, 32 k-points, 4 steps): 3.4 min on 16 vCPUs (Intel Xeon).", "VASP, optB88-vdW single point with band energies (12 atoms, 60 k-points, bands at 89 k-points): 3.5 min on 16 vCPUs (AMD EPYC).", "Together these used 2.8 vCPU-hours."]}}